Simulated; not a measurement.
{"formula": "Ba2Pt4InBi3", "space_group": "P-4m2", "property": "Bader charges", "method": {"name": "r²SCAN+rVV10, with Bader's analysis of the density", "program": "our DFT code", "known_error": "In our tests on over 100 crystals, our DFT code's and VASP's mean charges of an element differed by 0.01 e in the median, and by about 0.3 e at most, in perchlorates, where our DFT code's match a calculation with all the electrons."}, "notes": ["Sites are numbered by element in the order of the structure's list, and are given only where an element's atoms differ by 0.05 e or more.", "A Bader charge is not an oxidation state: in a salt it's usually smaller, and in an alloy it also counts how the atoms share the space.", "Our own script averages the atoms' charges, and gives any maximum of the density on a bond between two like atoms of a non-metal or metalloid to those atoms.", "Electrons between the atoms, as in an electride, count as an atom's unless the density has a maximum there.", "The values leave out spin–orbit coupling."], "structure": {"cell": {"a": 4.859, "c": 10.805}, "sites": [["Ba", "2g", 0, 0.5, 0.2426], ["Pt", "1a", 0, 0, 0], ["Pt", "1b", 0.5, 0.5, 0], ["Pt", "2g", 0, 0.5, 0.621], ["In", "1c", 0.5, 0.5, 0.5], ["Bi", "1d", 0, 0, 0.5], ["Bi", "2g", 0, 0.5, 0.8763]], "relaxed_in": "r²SCAN+rVV10", "starting_structure": "a calculated one from the Alexandria database"}, "values": {"mean_charges_e": {"Ba": 1.31, "Pt": -1.03, "In": 0.52, "Bi": 0.33}, "charges_of_unlike_sites_e": {"Pt1": -0.87, "Pt2": -0.87, "Pt3": -1.2}, "mean_basin_volumes_Å3": {"Ba": 26.3, "Pt": 26.7, "In": 20.9, "Bi": 24.9}}, "ground_state": {"method": "r²SCAN+rVV10", "program": "our DFT code", "energy_above_hull_meV_per_atom": 31, "magnetic_order": "none"}, "run_times": {"this_property": ["Our DFT code, r²SCAN+rVV10 single point with Bader charges (10 atoms, 384 k-points): 59 s on 4 vCPUs (AMD EPYC)."]}}